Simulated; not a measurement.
{"formula": "SbAsTeSe2", "space_group": "R3m", "property": "refractive index and optical absorption", "method": {"name": "r²SCAN+rVV10 by independent particles, moved to HSE06's gap, without excitons, local fields, phonons or spin–orbit coupling", "program": "dft", "known_error": "In our tests on 54 crystals with direct gaps over 1.2 eV, it missed the refractive index measured below the gap by 3% on average, while Abbe numbers were about a quarter too high, and absorption near the edge was often only half the measured."}, "notes": ["Local fields would lower the index and the absorption most for light polarised perpendicular to its layers. In our tests on four layered semiconductors, that index less the one within the layers was 0.2 to 0.6 too high, so a large birefringence may be half the real one, and a small one many times too small or of the wrong sign. If p, d or f levels of Sb and Te form a band edge, spin–orbit coupling mixes them, which can brighten a weak or forbidden transition, though not one that parity forbids.", "The remaining notes are on the crystal's structure and ground state.", "The ground state's two gaps alone don't show whether spin–orbit coupling has inverted the bands.", "Without spin–orbit coupling, a narrow gap in r²SCAN+rVV10 of a compound of Sb, Te, Hg or Tl can be too wide as well as too narrow.", "With spin–orbit coupling a gap in r²SCAN+rVV10 is usually too narrow, unless the bands are inverted, so it needn't be nearer the real one than the gap without."], "caution": "Some of these results are doubtful; see the notes after them.", "structure": {"cell": {"a": 3.994, "c": 29.117}, "sites": [["Sb", "3a", 0, 0, 0], ["As", "3a", 0, 0, 0.2115], ["Te", "3a", 0, 0, 0.8235], ["Se", "3a", 0, 0, 0.3875], ["Se", "3a", 0, 0, 0.6035]], "relaxed_in": "r²SCAN+rVV10", "starting_structure": "a calculated one, made by putting other elements into a structure from the Materials Project or the Crystallography Open Database and relaxing it with the learned potential PET-OMat"}, "values": {"refractive_index_at_long_wavelengths": 5.47, "electronic_permittivity": 29.9, "refractive_index_at_589_nm": 5.69, "refractive_index_at_589_nm_by_polarisation": {"across c": 5.39, "along c": 6.58}, "birefringence_at_long_wavelengths": 0.575, "birefringence_at_589_nm": 1.187, "abbe_number": null, "onset_of_direct_absorption_at_1_per_μm_eV": 0.81, "onset_above_band_gap_eV": 0.33, "onset_of_direct_absorption_at_10_per_μm_eV": 1.15, "direct_absorption_at_589_nm_per_μm": 66, "efficiency_of_an_ideal_solar_cell_0.5_μm_thick_by_direct_absorption_percent": 12.0}, "ground_state": {"method": "r²SCAN+rVV10", "program": "dft", "energy_above_hull_meV_per_atom": 6, "magnetic_order": "none"}, "notes_on_the_results": {"notes": ["Every transition is moved up by 0.20 eV, which makes the least direct gap 0.48 eV, as in HSE06. That is also its band gap.", "The transition across r²SCAN+rVV10's least direct gap, at Γ, is weak: its Kane energy 2|p|²/m is 0.76 eV, as a mean over polarisations (0.00 across c and 2.3 along c). The first transition at that point whose mean Kane energy is 1 eV or more lies 0.56 eV higher.", "Direct absorption that is under 1 per μm, but can still matter in a thick piece, begins at the least direct gap of 0.48 eV.", "The polarisations' onsets lie close together: their spread, from where one reaches 1 per μm to where all do, is 0.08 eV.", "Up to 7 eV, the mean ε₂, smoothed, has a peak of 52 at 2.5 eV.", "Light of 589 nm lies above the direct gap, so the index there is the real part of a complex one, which we haven't tested and which can change fast with the wavelength. The mean index doesn't rise from 656 nm to 486, where it is 5.91 and 5.04, so it has no Abbe number.", "Sunlight (AM1.5G) offers 66.8 mA/cm² above the band gap of 0.48 eV, of which a film 500 nm thick on a mirror, with no reflection at its front, absorbs 57.9. With only the radiative loss of a perfect absorber with that gap, a film's efficiency would be 12.0%.", "Spin–orbit coupling, which is left out, narrows the least direct gap by 0.16 eV, and may move the onsets by as much. A solar cell's efficiency could be far from this one.", "Spin–orbit coupling may invert these bands, which would make this spectrum's edge false.", "The onsets share the error of HSE06's gap. In our tests on 27 semiconductors to which it gave under 1 eV, HSE06 missed the measured gap by 0.2 eV on average."]}, "run_times": {"this_property": ["HSE06 single point with band energies, 2 runs (5 atoms, 121 k-points): 25 s (bands at 3 k-points) and 36 s (bands at 8 k-points) on 16 vCPUs (AMD EPYC).", "r²SCAN+rVV10 single point with independent-particle optics, 2 runs (5 atoms, 338 k-points): 32 s (1 k-point for the optics, 8 empty bands) and 49 min (25 empty bands) on 4 vCPUs (AMD EPYC).", "Together these used 3.6 vCPU-hours."]}}